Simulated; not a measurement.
{"material": "amorphous Zr₀.₇Ti₀.₃O₁.₇₁N₀.₁₉ on 4H-SiC", "family": "amorphous insulators on GaN and silicon carbide", "design": {"channel": "4H-SiC", "host": "Zr", "guest": "Ti", "share": 0.3, "nitrogen": 0.1}, "what": "one periodic stack of amorphous Zr₀.₇Ti₀.₃O₁.₇₁N₀.₁₉ and 4H-SiC(0001), with two interfaces", "formula": "Ti10Zr23C120H24N8O66Si120", "method": "Quenched from the melt with the learned potential PET-MAD, and partly relaxed in r²SCAN with the channel's inner planes held. The barriers use this stack's line-up, HSE06 edges for the channel, and dielectric-dependent PBE0 edges for the vibrating glass. The channel is two mirrored halves, whose backs are capped with hydrogen and face each other across a gap.", "check_against_measurements": {"summary": "Barriers for holes were compared with 18 photoemission values from three groups, mostly of simple oxides on GaN. A change of insulator within one group's values was 0.63 eV off, against 1.03 eV for predicting no change, but among the metal oxides alone it was hardly better than predicting no change. Barriers for electrons failed the same check (1.6 eV off, no better than no change), and oxynitrides, the interface's own dipole and the other properties are unchecked.", "properties": {"barrier for holes": {"bar": "missed, with an error in a change of 0.63 eV, where 0.5 was allowed and predicting no change gives 1.03", "least_change_taken_as_resolved": "0.65 eV"}}, "failed": {"barrier for electrons": "an error in a change of 1.63 eV, against a bar of 0.50 and 1.60 for predicting no change"}}, "known_limit": "Against 12 measured cases on GaN and SiC, ten of this method's conduction edges were within about 0.8 eV, as often high as low. MgO's was about 3 eV too low, and that of an oxide of Al and Ti 1.5 eV too high. So a change in the barrier for electrons between insulators was no better than predicting none.", "caveats": ["By our own rule, a cell is partly crystallised if its cations' strongest Bragg peak is over half a perfect crystal's. Glassy ones have 0.15 to 0.4 of it, and some lie between.", "The hybrid's gaps of these glasses can miss those of real films by about 2 eV either way. Silica's is 9.9 eV against a measured 8.9 (Afanas'ev and Stesmans, 2000), and MgO's barriers on GaN are 2.3 eV for holes and 0.1 for electrons, against a measured 1.2 and 2.8 (Supardan and colleagues, 2019)."], "quench_ps": 13.8, "partly_crystallised": false, "strongest_bragg_peak_of_the_cations": 0.25, "barriers_ev": {"electrons": -0.241, "holes": 1.562}, "r2scan_gap_at_one_k_point_ev": 1.789, "largest_force_left_ev_angstrom": 0.053, "structure_from_learned_potential": {"lattice_angstrom": [[9.228, 5.328, 0.0], [-9.228, 5.328, 0.0], [0.0, 0.0, 43.905]], "sites_fractional": [["Si", 0.9985, 0.5001, 0.6237], ["Si", 0.1664, 0.8333, 0.6246], ["Si", 0.0004, 0.0002, 0.6243], ["Si", 0.1627, 0.3311, 0.6232], ["Si", 0.329, 0.6643, 0.6237], ["Si", 0.3335, 0.1687, 0.6241], ["Si", 0.4967, 0.5009, 0.6249], ["Si", 0.6638, 0.837, 0.6268], ["Si", 0.4981, 0.0019, 0.6253], ["Si", 0.6665, 0.3326, 0.6233], ["Si", 0.8328, 0.6681, 0.6246], ["Si", 0.8303, 0.1651, 0.6237], ["C", 0.1649, 0.6671, 0.6099], ["C", 0.3319, 1.0, 0.6103], ["C", 0.1658, 0.166, 0.6096], ["C", 0.3307, 0.4996, 0.6095], ["C", 0.497, 0.8336, 0.6111], ["C", 0.5005, 0.3358, 0.6101], ["C", 0.6651, 0.6694, 0.6117], ["C", 0.8321, 0.9988, 0.6106], ["C", 0.6641, 0.1649, 0.6093], ["C", 0.8323, 0.5013, 0.6099], ["C", 0.0005, 0.8339, 0.6102], ["C", 0.997, 0.3328, 0.6094], ["Si", 0.1664, 0.6668, 0.5668], ["Si", 0.3331, 0.9998, 0.5671], ["Si", 0.1664, 0.1663, 0.5668], ["Si", 0.333, 0.5, 0.5668], ["Si", 0.4998, 0.8335, 0.5674], ["Si", 0.5001, 0.334, 0.567], ["Si", 0.6663, 0.6675, 0.5677], ["Si", 0.8329, 0.9994, 0.5673], ["Si", 0.666, 0.166, 0.5667], ["Si", 0.8331, 0.5002, 0.5669], ["Si", 0.0003, 0.8336, 0.5671], ["Si", 0.9993, 0.3332, 0.5667], ["C", 0.1667, 0.5, 0.5526], ["C", 0.3333, 0.8333, 0.5526], ["C", 0.1667, 1.0, 0.5526], ["C", 0.3333, 0.3333, 0.5526], ["C", 0.5, 0.6667, 0.5526], ["C", 0.5, 0.1667, 0.5526], ["C", 0.6667, 0.5, 0.5526], ["C", 0.8333, 0.8333, 0.5526], ["C", 0.6667, 1.0, 0.5526], ["C", 0.8333, 0.3333, 0.5526], ["C", 0.0, 0.6667, 0.5526], ["C", 0.0, 0.1667, 0.5526], ["Si", 0.1667, 0.5, 0.5095], ["Si", 0.3333, 0.8333, 0.5095], ["Si", 0.1667, 1.0, 0.5095], ["Si", 0.3333, 0.3333, 0.5095], ["Si", 0.5, 0.6667, 0.5095], ["Si", 0.5, 0.1667, 0.5095], ["Si", 0.6667, 0.5, 0.5095], ["Si", 0.8333, 0.8333, 0.5095], ["Si", 0.6667, 1.0, 0.5095], ["Si", 0.8333, 0.3333, 0.5095], ["Si", 0.0, 0.6667, 0.5095], ["Si", 0.0, 0.1667, 0.5095], ["C", 0.1667, 0.6667, 0.4951], ["C", 0.3333, 0.0, 0.4951], ["C", 0.1667, 0.1667, 0.4951], ["C", 0.3333, 0.5, 0.4951], ["C", 0.5, 0.8333, 0.4951], ["C", 0.5, 0.3333, 0.4951], ["C", 0.6667, 0.6667, 0.4951], ["C", 0.8333, 0.0, 0.4951], ["C", 0.6667, 0.1667, 0.4951], ["C", 0.8333, 0.5, 0.4951], ["C", 0.0, 0.8333, 0.4951], ["C", 0.0, 0.3333, 0.4951], ["Si", 0.1667, 0.6667, 0.4521], ["Si", 0.3333, 0.0, 0.4521], ["Si", 0.1667, 0.1667, 0.4521], ["Si", 0.3333, 0.5, 0.4521], ["Si", 0.5, 0.8333, 0.4521], ["Si", 0.5, 0.3333, 0.4521], ["Si", 0.6667, 0.6667, 0.4521], ["Si", 0.8333, 0.0, 0.4521], ["Si", 0.6667, 0.1667, 0.4521], ["Si", 0.8333, 0.5, 0.4521], ["Si", 0.0, 0.8333, 0.4521], ["Si", 0.0, 0.3333, 0.4521], ["C", 1.0, 0.5, 0.4379], ["C", 0.1667, 0.8333, 0.4379], ["C", 0.0, 0.0, 0.4379], ["C", 0.1667, 0.3333, 0.4379], ["C", 0.3333, 0.6667, 0.4379], ["C", 0.3333, 0.1667, 0.4379], ["C", 0.5, 0.5, 0.4379], ["C", 0.6667, 0.8333, 0.4379], ["C", 0.5, 1.0, 0.4379], ["C", 0.6667, 0.3333, 0.4379], ["C", 0.8333, 0.6667, 0.4379], ["C", 0.8333, 0.1667, 0.4379], ["Si", 1.0, 0.5, 0.3948], ["Si", 0.1667, 0.8333, 0.3948], ["Si", 0.0, 0.0, 0.3948], ["Si", 0.1667, 0.3333, 0.3948], ["Si", 0.3333, 0.6667, 0.3948], ["Si", 0.3333, 0.1667, 0.3948], ["Si", 0.5, 0.5, 0.3948], ["Si", 0.6667, 0.8333, 0.3948], ["Si", 0.5, 1.0, 0.3948], ["Si", 0.6667, 0.3333, 0.3948], ["Si", 0.8333, 0.6667, 0.3948], ["Si", 0.8333, 0.1667, 0.3948], ["C", 0.1667, 0.6667, 0.3804], ["C", 0.3333, 0.0, 0.3804], ["C", 0.1667, 0.1667, 0.3804], ["C", 0.3333, 0.5, 0.3804], ["C", 0.5, 0.8333, 0.3804], ["C", 0.5, 0.3333, 0.3804], ["C", 0.6667, 0.6667, 0.3804], ["C", 0.8333, 0.0, 0.3804], ["C", 0.6667, 0.1667, 0.3804], ["C", 0.8333, 0.5, 0.3804], ["C", 0.0, 0.8333, 0.3804], ["C", 0.0, 0.3333, 0.3804], ["H", 0.1667, 0.6667, 0.356], ["H", 0.3333, 0.0, 0.356], ["H", 0.1667, 0.1667, 0.356], ["H", 0.3333, 0.5, 0.356], ["H", 0.5, 0.8333, 0.356], ["H", 0.5, 0.3333, 0.356], ["H", 0.6667, 0.6667, 0.356], ["H", 0.8333, 0.0, 0.356], ["H", 0.6667, 0.1667, 0.356], ["H", 0.8333, 0.5, 0.356], ["H", 0.0, 0.8333, 0.356], ["H", 0.0, 0.3333, 0.356], ["Si", 0.0024, 0.5045, 0.0001], ["Si", 0.1685, 0.8373, 0.0003], ["Si", 0.0031, 0.0086, 0.0003], ["Si", 0.1699, 0.338, 0.9995], ["Si", 0.3342, 0.67, 0.9995], ["Si", 0.3347, 0.17, 0.9998], ["Si", 0.5044, 0.5072, 0.9972], ["Si", 0.6677, 0.8389, 0.0], ["Si", 0.499, 0.004, 0.0006], ["Si", 0.6713, 0.342, 0.9979], ["Si", 0.8361, 0.6742, 0.9997], ["Si", 0.8376, 0.1753, 0.0003], ["C", 0.1684, 0.6705, 0.0139], ["C", 0.3337, 0.0039, 0.0151], ["C", 0.1694, 0.1717, 0.0143], ["C", 0.3366, 0.504, 0.0133], ["C", 0.5009, 0.837, 0.0142], ["C", 0.5025, 0.3388, 0.0124], ["C", 0.6689, 0.6723, 0.0137], ["C", 0.8346, 0.0058, 0.014], ["C", 0.6689, 0.1728, 0.0134], ["C", 0.836, 0.507, 0.0139], ["C", 0.0019, 0.8396, 0.0137], ["C", 0.0034, 0.3382, 0.0145], ["Si", 0.167, 0.6672, 0.0572], ["Si", 0.3334, 0.0007, 0.0576], ["Si", 0.1673, 0.1675, 0.0573], ["Si", 0.3342, 0.5006, 0.0567], ["Si", 0.5, 0.8337, 0.0573], ["Si", 0.5006, 0.3345, 0.0564], ["Si", 0.6667, 0.6672, 0.057], ["Si", 0.8333, 0.0009, 0.0573], ["Si", 0.6671, 0.1681, 0.0569], ["Si", 0.8334, 0.5011, 0.057], ["Si", 0.0002, 0.8343, 0.0572], ["Si", 0.0006, 0.3341, 0.0574], ["C", 0.1667, 0.5, 0.0716], ["C", 0.3333, 0.8333, 0.0716], ["C", 0.1667, 1.0, 0.0716], ["C", 0.3333, 0.3333, 0.0716], ["C", 0.5, 0.6667, 0.0716], ["C", 0.5, 0.1667, 0.0716], ["C", 0.6667, 0.5, 0.0716], ["C", 0.8333, 0.8333, 0.0716], ["C", 0.6667, 1.0, 0.0716], ["C", 0.8333, 0.3333, 0.0716], ["C", 0.0, 0.6667, 0.0716], ["C", 0.0, 0.1667, 0.0716], ["Si", 0.1667, 0.5, 0.1147], ["Si", 0.3333, 0.8333, 0.1147], ["Si", 0.1667, 1.0, 0.1147], ["Si", 0.3333, 0.3333, 0.1147], ["Si", 0.5, 0.6667, 0.1147], ["Si", 0.5, 0.1667, 0.1147], ["Si", 0.6667, 0.5, 0.1147], ["Si", 0.8333, 0.8333, 0.1147], ["Si", 0.6667, 1.0, 0.1147], ["Si", 0.8333, 0.3333, 0.1147], ["Si", 0.0, 0.6667, 0.1147], ["Si", 0.0, 0.1667, 0.1147], ["C", 0.1667, 0.6667, 0.1291], ["C", 0.3333, 0.0, 0.1291], ["C", 0.1667, 0.1667, 0.1291], ["C", 0.3333, 0.5, 0.1291], ["C", 0.5, 0.8333, 0.1291], ["C", 0.5, 0.3333, 0.1291], ["C", 0.6667, 0.6667, 0.1291], ["C", 0.8333, 0.0, 0.1291], ["C", 0.6667, 0.1667, 0.1291], ["C", 0.8333, 0.5, 0.1291], ["C", 0.0, 0.8333, 0.1291], ["C", 0.0, 0.3333, 0.1291], ["Si", 0.1667, 0.6667, 0.1721], ["Si", 0.3333, 0.0, 0.1721], ["Si", 0.1667, 0.1667, 0.1721], ["Si", 0.3333, 0.5, 0.1721], ["Si", 0.5, 0.8333, 0.1721], ["Si", 0.5, 0.3333, 0.1721], ["Si", 0.6667, 0.6667, 0.1721], ["Si", 0.8333, 0.0, 0.1721], ["Si", 0.6667, 0.1667, 0.1721], ["Si", 0.8333, 0.5, 0.1721], ["Si", 0.0, 0.8333, 0.1721], ["Si", 0.0, 0.3333, 0.1721], ["C", 1.0, 0.5, 0.1863], ["C", 0.1667, 0.8333, 0.1863], ["C", 0.0, 0.0, 0.1863], ["C", 0.1667, 0.3333, 0.1863], ["C", 0.3333, 0.6667, 0.1863], ["C", 0.3333, 0.1667, 0.1863], ["C", 0.5, 0.5, 0.1863], ["C", 0.6667, 0.8333, 0.1863], ["C", 0.5, 1.0, 0.1863], ["C", 0.6667, 0.3333, 0.1863], ["C", 0.8333, 0.6667, 0.1863], ["C", 0.8333, 0.1667, 0.1863], ["Si", 1.0, 0.5, 0.2294], ["Si", 0.1667, 0.8333, 0.2294], ["Si", 0.0, 0.0, 0.2294], ["Si", 0.1667, 0.3333, 0.2294], ["Si", 0.3333, 0.6667, 0.2294], ["Si", 0.3333, 0.1667, 0.2294], ["Si", 0.5, 0.5, 0.2294], ["Si", 0.6667, 0.8333, 0.2294], ["Si", 0.5, 1.0, 0.2294], ["Si", 0.6667, 0.3333, 0.2294], ["Si", 0.8333, 0.6667, 0.2294], ["Si", 0.8333, 0.1667, 0.2294], ["C", 0.1667, 0.6667, 0.2438], ["C", 0.3333, 0.0, 0.2438], ["C", 0.1667, 0.1667, 0.2438], ["C", 0.3333, 0.5, 0.2438], ["C", 0.5, 0.8333, 0.2438], ["C", 0.5, 0.3333, 0.2438], ["C", 0.6667, 0.6667, 0.2438], ["C", 0.8333, 0.0, 0.2438], ["C", 0.6667, 0.1667, 0.2438], ["C", 0.8333, 0.5, 0.2438], ["C", 0.0, 0.8333, 0.2438], ["C", 0.0, 0.3333, 0.2438], ["H", 0.1667, 0.6667, 0.2681], ["H", 0.3333, 0.0, 0.2681], ["H", 0.1667, 0.1667, 0.2681], ["H", 0.3333, 0.5, 0.2681], ["H", 0.5, 0.8333, 0.2681], ["H", 0.5, 0.3333, 0.2681], ["H", 0.6667, 0.6667, 0.2681], ["H", 0.8333, 0.0, 0.2681], ["H", 0.6667, 0.1667, 0.2681], ["H", 0.8333, 0.5, 0.2681], ["H", 0.0, 0.8333, 0.2681], ["H", 0.0, 0.3333, 0.2681], ["O", 0.8125, 0.7184, 0.7258], ["Zr", 0.5412, 0.9288, 0.8191], ["Ti", 0.1138, 0.3621, 0.8085], ["Zr", 0.8444, 0.338, 0.6875], ["O", 0.4748, 0.5904, 0.7265], ["Zr", 0.3617, 0.3757, 0.8719], ["O", 0.1648, 0.3271, 0.9624], ["O", 0.8505, 0.014, 0.915], ["O", 0.8052, 0.8724, 0.797], ["O", 0.5322, 0.369, 0.8965], ["O", 0.1855, 0.2308, 0.8941], ["O", 0.0796, 0.7149, 0.7155], ["O", 0.0338, 0.0017, 0.7185], ["O", 0.8255, 0.1633, 0.6609], ["Zr", 0.1886, 0.8704, 0.7966], ["O", 0.5668, 0.862, 0.9063], ["O", 0.6555, 0.8552, 0.664], ["O", 0.4235, 0.3513, 0.7621], ["O", 0.6851, 0.5768, 0.7839], ["Zr", 0.6356, 0.6838, 0.8176], ["O", 0.9605, 0.1237, 0.767], ["O", 0.8536, 0.4976, 0.9075], ["O", 0.339, 0.668, 0.9622], ["O", 0.8635, 0.4221, 0.8413], ["Ti", 0.8548, 0.3752, 0.9363], ["O", 0.2273, 0.2846, 0.7155], ["Zr", 0.0481, 0.5567, 0.7568], ["Zr", 0.3799, 0.6859, 0.7535], ["O", 0.607, 0.8188, 0.8474], ["O", 0.345, 0.8754, 0.8238], ["O", 0.0373, 0.8917, 0.9112], ["O", 0.3263, 0.1529, 0.9622], ["Ti", 0.2425, 0.7338, 0.6933], ["O", 0.8425, 0.184, 0.9618], ["O", 0.9978, 0.4945, 0.9631], ["O", 0.2117, 0.5702, 0.7162], ["Zr", 0.8621, 0.9043, 0.7515], ["Zr", 0.9765, 0.7979, 0.8693], ["O", 0.8729, 0.4082, 0.7315], ["N", 0.7425, 0.7276, 0.9044], ["O", 0.3455, 0.1727, 0.661], ["Zr", 0.4824, 0.1741, 0.6925], ["O", 0.9259, 0.1936, 0.8274], ["Ti", 0.819, 0.5377, 0.8104], ["Ti", 0.7846, 0.2436, 0.8175], ["O", 0.1653, 0.8241, 0.6629], ["N", 0.1549, 0.3211, 0.662], ["Zr", 0.9821, 0.8114, 0.6928], ["O", 0.1754, 0.8449, 0.9629], ["Zr", 0.609, 0.5185, 0.7393], ["Zr", 1.0, 0.0422, 0.816], ["O", 0.7974, 0.6532, 0.8399], ["O", 0.4789, 0.5021, 0.6619], ["Zr", 0.0538, 0.2075, 0.9273], ["Zr", 0.8179, 0.1798, 0.7491], ["Ti", 0.3261, 0.9995, 0.9435], ["O", 0.6674, 0.8474, 0.962], ["Zr", 0.0205, 0.486, 0.8728], ["N", 0.9883, 0.6494, 0.7902], ["Ti", 0.6225, 0.9565, 0.6956], ["O", 0.9989, 0.0181, 0.9625], ["O", 0.0848, 0.6905, 0.8706], ["O", 0.6295, 0.1177, 0.8459], ["O", 0.2529, 0.7706, 0.7635], ["O", 0.0703, 0.9601, 0.7754], ["O", 0.5918, 0.3725, 0.7121], ["O", 0.4736, 0.4835, 0.8306], ["O", 0.3285, 0.0791, 0.7232], ["O", 0.4975, 0.0101, 0.6629], ["O", 0.846, 0.6798, 0.6617], ["Ti", 0.0612, 0.1733, 0.6906], ["O", 0.8402, 0.6922, 0.9614], ["O", 0.8927, 0.9432, 0.8581], ["O", 0.6642, 0.3372, 0.8028], ["N", 0.1945, 0.2449, 0.8081], ["O", 0.674, 0.3227, 0.6606], ["O", 0.0962, 0.9216, 0.834], ["O", 0.2076, 0.5094, 0.7753], ["O", 0.6765, 0.0903, 0.7882], ["O", 0.9542, 0.24, 0.7108], ["O", 0.3389, 0.0912, 0.7866], ["O", 0.0005, 0.3497, 0.9089], ["O", 0.3121, 0.6518, 0.6618], ["Zr", 0.5329, 0.1834, 0.8803], ["Zr", 0.4785, 0.6659, 0.9332], ["N", 0.6969, 0.3671, 0.959], ["O", 0.1597, 0.4589, 0.8453], ["O", 0.9935, 0.4958, 0.6611], ["O", 0.513, 0.7522, 0.79], ["Zr", 0.2298, 0.1463, 0.7509], ["Ti", 0.8891, 0.855, 0.9354], ["Ti", 0.7312, 0.8732, 0.8839], ["O", 0.3775, 0.0279, 0.9028], ["O", 0.0066, 0.9986, 0.6622], ["O", 0.9297, 0.3528, 0.7846], ["N", 0.4883, 0.0024, 0.9613], ["Zr", 0.6704, 0.5076, 0.9299], ["O", 0.4245, 0.8339, 0.7123], ["O", 0.66, 0.149, 0.7105], ["O", 0.3963, 0.5439, 0.8964], ["Zr", 0.3197, 0.4756, 0.6898], ["Zr", 0.4471, 0.2929, 0.8052], ["Zr", 0.6622, 0.0296, 0.9357], ["N", 0.5247, 0.5275, 0.9581], ["N", 0.7232, 0.9568, 0.7298], ["O", 0.41, 0.2183, 0.8496], ["O", 0.6964, 0.1967, 0.9091]]}, "structure_after_r2scan": {"lattice_angstrom": [[9.228, 5.328, 0.0], [-9.228, 5.328, 0.0], [0.0, 0.0, 43.905]], "sites_fractional": [["Si", 0.997, 0.4963, 0.6239], ["Si", 0.1649, 0.8292, 0.6247], ["Si", 0.999, 0.9961, 0.6242], ["Si", 0.161, 0.3268, 0.6234], ["Si", 0.3277, 0.6599, 0.6238], ["Si", 0.3327, 0.165, 0.6242], ["Si", 0.4959, 0.4973, 0.6249], ["Si", 0.6626, 0.8334, 0.6266], ["Si", 0.4966, 0.9974, 0.6251], ["Si", 0.6655, 0.3285, 0.6236], ["Si", 0.8308, 0.6642, 0.6245], ["Si", 0.83, 0.162, 0.623], ["C", 0.1638, 0.6636, 0.6101], ["C", 0.3305, 0.9966, 0.6105], ["C", 0.165, 0.1625, 0.6097], ["C", 0.3296, 0.4958, 0.6097], ["C", 0.4956, 0.8297, 0.6111], ["C", 0.4998, 0.3326, 0.6104], ["C", 0.6638, 0.6661, 0.6116], ["C", 0.8313, 0.9955, 0.6105], ["C", 0.663, 0.1615, 0.6093], ["C", 0.8309, 0.4978, 0.6101], ["C", 0.9991, 0.8302, 0.6103], ["C", 0.9966, 0.3305, 0.6093], ["Si", 0.1661, 0.6662, 0.5669], ["Si", 0.3327, 0.9992, 0.5672], ["Si", 0.1664, 0.1658, 0.5668], ["Si", 0.3326, 0.4992, 0.5668], ["Si", 0.4994, 0.8327, 0.5674], ["Si", 0.5001, 0.3335, 0.5671], ["Si", 0.666, 0.6669, 0.5677], ["Si", 0.8327, 0.9987, 0.5672], ["Si", 0.6656, 0.1654, 0.5667], ["Si", 0.8328, 0.4995, 0.567], ["Si", 0.0002, 0.833, 0.567], ["Si", 0.9994, 0.333, 0.5667], ["C", 0.1667, 0.5, 0.5526], ["C", 0.3333, 0.8333, 0.5526], ["C", 0.1667, 1.0, 0.5526], ["C", 0.3333, 0.3333, 0.5526], ["C", 0.5, 0.6667, 0.5526], ["C", 0.5, 0.1667, 0.5526], ["C", 0.6667, 0.5, 0.5526], ["C", 0.8333, 0.8333, 0.5526], ["C", 0.6667, 1.0, 0.5526], ["C", 0.8333, 0.3333, 0.5526], ["C", 0.0, 0.6667, 0.5526], ["C", 0.0, 0.1667, 0.5526], ["Si", 0.1667, 0.5, 0.5095], ["Si", 0.3333, 0.8333, 0.5095], ["Si", 0.1667, 1.0, 0.5095], ["Si", 0.3333, 0.3333, 0.5095], ["Si", 0.5, 0.6667, 0.5095], ["Si", 0.5, 0.1667, 0.5095], ["Si", 0.6667, 0.5, 0.5095], ["Si", 0.8333, 0.8333, 0.5095], ["Si", 0.6667, 1.0, 0.5095], ["Si", 0.8333, 0.3333, 0.5095], ["Si", 0.0, 0.6667, 0.5095], ["Si", 0.0, 0.1667, 0.5095], ["C", 0.1667, 0.6667, 0.4951], ["C", 0.3333, 0.0, 0.4951], ["C", 0.1667, 0.1667, 0.4951], ["C", 0.3333, 0.5, 0.4951], ["C", 0.5, 0.8333, 0.4951], ["C", 0.5, 0.3333, 0.4951], ["C", 0.6667, 0.6667, 0.4951], ["C", 0.8333, 0.0, 0.4951], ["C", 0.6667, 0.1667, 0.4951], ["C", 0.8333, 0.5, 0.4951], ["C", 0.0, 0.8333, 0.4951], ["C", 0.0, 0.3333, 0.4951], ["Si", 0.1667, 0.6667, 0.4521], ["Si", 0.3333, 0.0, 0.4521], ["Si", 0.1667, 0.1667, 0.4521], ["Si", 0.3333, 0.5, 0.4521], ["Si", 0.5, 0.8333, 0.4521], ["Si", 0.5, 0.3333, 0.4521], ["Si", 0.6667, 0.6667, 0.4521], ["Si", 0.8333, 0.0, 0.4521], ["Si", 0.6667, 0.1667, 0.4521], ["Si", 0.8333, 0.5, 0.4521], ["Si", 0.0, 0.8333, 0.4521], ["Si", 0.0, 0.3333, 0.4521], ["C", 1.0, 0.5, 0.4379], ["C", 0.1667, 0.8333, 0.4379], ["C", 0.0, 0.0, 0.4379], ["C", 0.1667, 0.3333, 0.4379], ["C", 0.3333, 0.6667, 0.4379], ["C", 0.3333, 0.1667, 0.4379], ["C", 0.5, 0.5, 0.4379], ["C", 0.6667, 0.8333, 0.4379], ["C", 0.5, 1.0, 0.4379], ["C", 0.6667, 0.3333, 0.4379], ["C", 0.8333, 0.6667, 0.4379], ["C", 0.8333, 0.1667, 0.4379], ["Si", 1.0, 0.5, 0.3948], ["Si", 0.1667, 0.8333, 0.3948], ["Si", 0.0, 0.0, 0.3948], ["Si", 0.1667, 0.3333, 0.3948], ["Si", 0.3333, 0.6667, 0.3948], ["Si", 0.3333, 0.1667, 0.3948], ["Si", 0.5, 0.5, 0.3948], ["Si", 0.6667, 0.8333, 0.3948], ["Si", 0.5, 1.0, 0.3948], ["Si", 0.6667, 0.3333, 0.3948], ["Si", 0.8333, 0.6667, 0.3948], ["Si", 0.8333, 0.1667, 0.3948], ["C", 0.1667, 0.6667, 0.3804], ["C", 0.3333, 0.0, 0.3804], ["C", 0.1667, 0.1667, 0.3804], ["C", 0.3333, 0.5, 0.3804], ["C", 0.5, 0.8333, 0.3804], ["C", 0.5, 0.3333, 0.3804], ["C", 0.6667, 0.6667, 0.3804], ["C", 0.8333, 0.0, 0.3804], ["C", 0.6667, 0.1667, 0.3804], ["C", 0.8333, 0.5, 0.3804], ["C", 0.0, 0.8333, 0.3804], ["C", 0.0, 0.3333, 0.3804], ["H", 0.1667, 0.6667, 0.356], ["H", 0.3333, 0.0, 0.356], ["H", 0.1667, 0.1667, 0.356], ["H", 0.3333, 0.5, 0.356], ["H", 0.5, 0.8333, 0.356], ["H", 0.5, 0.3333, 0.356], ["H", 0.6667, 0.6667, 0.356], ["H", 0.8333, 0.0, 0.356], ["H", 0.6667, 0.1667, 0.356], ["H", 0.8333, 0.5, 0.356], ["H", 0.0, 0.8333, 0.356], ["H", 0.0, 0.3333, 0.356], ["Si", 0.0023, 0.5021, 0.0002], ["Si", 0.1688, 0.8349, 0.0004], ["Si", 0.0031, 0.0053, 0.0002], ["Si", 0.1694, 0.3354, 0.9997], ["Si", 0.3344, 0.6676, 0.9997], ["Si", 0.3351, 0.168, 0.9999], ["Si", 0.5042, 0.5043, 0.9977], ["Si", 0.6675, 0.8361, 0.0002], ["Si", 0.4999, 0.0015, 0.001], ["Si", 0.6714, 0.3391, 0.9983], ["Si", 0.8358, 0.6714, 0.0], ["Si", 0.8375, 0.172, 0.0003], ["C", 0.1685, 0.6683, 0.0139], ["C", 0.3341, 0.002, 0.0152], ["C", 0.1693, 0.1692, 0.0142], ["C", 0.3361, 0.5016, 0.0135], ["C", 0.5009, 0.8345, 0.0144], ["C", 0.5025, 0.3362, 0.0127], ["C", 0.669, 0.6701, 0.014], ["C", 0.835, 0.0034, 0.0139], ["C", 0.6694, 0.1705, 0.0137], ["C", 0.8363, 0.5049, 0.014], ["C", 0.0022, 0.8373, 0.0138], ["C", 0.0031, 0.3359, 0.0145], ["Si", 0.167, 0.6667, 0.0572], ["Si", 0.3334, 0.0003, 0.0576], ["Si", 0.1672, 0.167, 0.0572], ["Si", 0.334, 0.5, 0.0568], ["Si", 0.5, 0.8331, 0.0573], ["Si", 0.5005, 0.334, 0.0565], ["Si", 0.6666, 0.6669, 0.057], ["Si", 0.8334, 0.0005, 0.0572], ["Si", 0.6672, 0.1676, 0.057], ["Si", 0.8335, 0.5008, 0.0571], ["Si", 0.0003, 0.8339, 0.0572], ["Si", 0.0005, 0.3336, 0.0573], ["C", 0.1667, 0.5, 0.0716], ["C", 0.3333, 0.8333, 0.0716], ["C", 0.1667, 1.0, 0.0716], ["C", 0.3333, 0.3333, 0.0716], ["C", 0.5, 0.6667, 0.0716], ["C", 0.5, 0.1667, 0.0716], ["C", 0.6667, 0.5, 0.0716], ["C", 0.8333, 0.8333, 0.0716], ["C", 0.6667, 1.0, 0.0716], ["C", 0.8333, 0.3333, 0.0716], ["C", 0.0, 0.6667, 0.0716], ["C", 0.0, 0.1667, 0.0716], ["Si", 0.1667, 0.5, 0.1147], ["Si", 0.3333, 0.8333, 0.1147], ["Si", 0.1667, 1.0, 0.1147], ["Si", 0.3333, 0.3333, 0.1147], ["Si", 0.5, 0.6667, 0.1147], ["Si", 0.5, 0.1667, 0.1147], ["Si", 0.6667, 0.5, 0.1147], ["Si", 0.8333, 0.8333, 0.1147], ["Si", 0.6667, 1.0, 0.1147], ["Si", 0.8333, 0.3333, 0.1147], ["Si", 0.0, 0.6667, 0.1147], ["Si", 0.0, 0.1667, 0.1147], ["C", 0.1667, 0.6667, 0.1291], ["C", 0.3333, 0.0, 0.1291], ["C", 0.1667, 0.1667, 0.1291], ["C", 0.3333, 0.5, 0.1291], ["C", 0.5, 0.8333, 0.1291], ["C", 0.5, 0.3333, 0.1291], ["C", 0.6667, 0.6667, 0.1291], ["C", 0.8333, 0.0, 0.1291], ["C", 0.6667, 0.1667, 0.1291], ["C", 0.8333, 0.5, 0.1291], ["C", 0.0, 0.8333, 0.1291], ["C", 0.0, 0.3333, 0.1291], ["Si", 0.1667, 0.6667, 0.1721], ["Si", 0.3333, 0.0, 0.1721], ["Si", 0.1667, 0.1667, 0.1721], ["Si", 0.3333, 0.5, 0.1721], ["Si", 0.5, 0.8333, 0.1721], ["Si", 0.5, 0.3333, 0.1721], ["Si", 0.6667, 0.6667, 0.1721], ["Si", 0.8333, 0.0, 0.1721], ["Si", 0.6667, 0.1667, 0.1721], ["Si", 0.8333, 0.5, 0.1721], ["Si", 0.0, 0.8333, 0.1721], ["Si", 0.0, 0.3333, 0.1721], ["C", 1.0, 0.5, 0.1863], ["C", 0.1667, 0.8333, 0.1863], ["C", 0.0, 0.0, 0.1863], ["C", 0.1667, 0.3333, 0.1863], ["C", 0.3333, 0.6667, 0.1863], ["C", 0.3333, 0.1667, 0.1863], ["C", 0.5, 0.5, 0.1863], ["C", 0.6667, 0.8333, 0.1863], ["C", 0.5, 1.0, 0.1863], ["C", 0.6667, 0.3333, 0.1863], ["C", 0.8333, 0.6667, 0.1863], ["C", 0.8333, 0.1667, 0.1863], ["Si", 1.0, 0.5, 0.2294], ["Si", 0.1667, 0.8333, 0.2294], ["Si", 0.0, 0.0, 0.2294], ["Si", 0.1667, 0.3333, 0.2294], ["Si", 0.3333, 0.6667, 0.2294], ["Si", 0.3333, 0.1667, 0.2294], ["Si", 0.5, 0.5, 0.2294], ["Si", 0.6667, 0.8333, 0.2294], ["Si", 0.5, 1.0, 0.2294], ["Si", 0.6667, 0.3333, 0.2294], ["Si", 0.8333, 0.6667, 0.2294], ["Si", 0.8333, 0.1667, 0.2294], ["C", 0.1667, 0.6667, 0.2438], ["C", 0.3333, 0.0, 0.2438], ["C", 0.1667, 0.1667, 0.2438], ["C", 0.3333, 0.5, 0.2438], ["C", 0.5, 0.8333, 0.2438], ["C", 0.5, 0.3333, 0.2438], ["C", 0.6667, 0.6667, 0.2438], ["C", 0.8333, 0.0, 0.2438], ["C", 0.6667, 0.1667, 0.2438], ["C", 0.8333, 0.5, 0.2438], ["C", 0.0, 0.8333, 0.2438], ["C", 0.0, 0.3333, 0.2438], ["H", 0.1667, 0.6667, 0.2681], ["H", 0.3333, 0.0, 0.2681], ["H", 0.1667, 0.1667, 0.2681], ["H", 0.3333, 0.5, 0.2681], ["H", 0.5, 0.8333, 0.2681], ["H", 0.5, 0.3333, 0.2681], ["H", 0.6667, 0.6667, 0.2681], ["H", 0.8333, 0.0, 0.2681], ["H", 0.6667, 0.1667, 0.2681], ["H", 0.8333, 0.5, 0.2681], ["H", 0.0, 0.8333, 0.2681], ["H", 0.0, 0.3333, 0.2681], ["O", 0.8073, 0.7027, 0.7261], ["Zr", 0.5352, 0.9089, 0.8195], ["Ti", 0.1097, 0.3408, 0.8077], ["Zr", 0.8429, 0.3253, 0.687], ["O", 0.468, 0.5725, 0.7272], ["Zr", 0.3607, 0.3629, 0.8732], ["O", 0.1642, 0.3235, 0.9626], ["O", 0.8499, 0.0038, 0.9149], ["O", 0.8002, 0.8502, 0.7972], ["O", 0.53, 0.3541, 0.8972], ["O", 0.1849, 0.2193, 0.8958], ["O", 0.0722, 0.6983, 0.7153], ["O", 0.0275, 0.9865, 0.7187], ["O", 0.8286, 0.1604, 0.6602], ["Zr", 0.1833, 0.8521, 0.7967], ["O", 0.5657, 0.8548, 0.9062], ["O", 0.6532, 0.8476, 0.664], ["O", 0.4201, 0.332, 0.7624], ["O", 0.6785, 0.5536, 0.7846], ["Zr", 0.6275, 0.6625, 0.8178], ["O", 0.9488, 0.1028, 0.7668], ["O", 0.8515, 0.4935, 0.9083], ["O", 0.3406, 0.6653, 0.9623], ["O", 0.8627, 0.4018, 0.8419], ["Ti", 0.8564, 0.3725, 0.9365], ["O", 0.2233, 0.2695, 0.7154], ["Zr", 0.0433, 0.5362, 0.7568], ["Zr", 0.3764, 0.6721, 0.7533], ["O", 0.6035, 0.8001, 0.8476], ["O", 0.3395, 0.857, 0.824], ["O", 0.0306, 0.8717, 0.9111], ["O", 0.3297, 0.1514, 0.9623], ["Ti", 0.2321, 0.7166, 0.6931], ["O", 0.8413, 0.1782, 0.9618], ["O", 0.9976, 0.4915, 0.9632], ["O", 0.2057, 0.5543, 0.7163], ["Zr", 0.856, 0.8884, 0.7516], ["Zr", 0.9694, 0.777, 0.8695], ["O", 0.8692, 0.3911, 0.7315], ["N", 0.7352, 0.716, 0.9052], ["O", 0.3441, 0.1677, 0.6612], ["Zr", 0.4788, 0.1605, 0.6919], ["O", 0.9238, 0.1742, 0.8272], ["Ti", 0.8138, 0.5175, 0.8112], ["Ti", 0.7806, 0.2228, 0.818], ["O", 0.1616, 0.8157, 0.6632], ["N", 0.1509, 0.3121, 0.6624], ["Zr", 0.9774, 0.7989, 0.6927], ["O", 0.1774, 0.8423, 0.9631], ["Zr", 0.6054, 0.5028, 0.7395], ["Zr", 0.9932, 0.0192, 0.8159], ["O", 0.7901, 0.6311, 0.8405], ["O", 0.4777, 0.4954, 0.6621], ["Zr", 0.0522, 0.1992, 0.9284], ["Zr", 0.8088, 0.1614, 0.749], ["Ti", 0.3302, 0.9965, 0.9443], ["O", 0.6662, 0.8426, 0.9622], ["Zr", 0.0255, 0.4708, 0.8721], ["N", 0.9831, 0.6287, 0.7909], ["Ti", 0.6121, 0.9382, 0.6962], ["O", 0.9994, 0.0121, 0.9622], ["O", 0.0815, 0.6728, 0.8696], ["O", 0.6283, 0.0973, 0.8466], ["O", 0.2456, 0.7515, 0.7639], ["O", 0.0665, 0.943, 0.7753], ["O", 0.5884, 0.3557, 0.7129], ["O", 0.4665, 0.464, 0.8311], ["O", 0.3258, 0.0641, 0.7232], ["O", 0.4937, 0.001, 0.6628], ["O", 0.8414, 0.6724, 0.6616], ["Ti", 0.0584, 0.1606, 0.6904], ["O", 0.8388, 0.686, 0.9618], ["O", 0.8896, 0.9252, 0.8583], ["O", 0.6584, 0.3161, 0.8047], ["N", 0.188, 0.224, 0.8065], ["O", 0.6728, 0.3147, 0.6609], ["O", 0.0888, 0.8999, 0.8339], ["O", 0.2025, 0.4913, 0.7751], ["O", 0.6712, 0.0708, 0.7887], ["O", 0.9456, 0.2181, 0.7111], ["O", 0.3347, 0.0734, 0.787], ["O", 0.9988, 0.3414, 0.9093], ["O", 0.3087, 0.6414, 0.6618], ["Zr", 0.5305, 0.169, 0.8801], ["Zr", 0.4786, 0.6598, 0.9338], ["N", 0.6949, 0.3589, 0.9592], ["O", 0.1592, 0.4358, 0.8453], ["O", 0.9916, 0.4895, 0.6616], ["O", 0.5061, 0.7315, 0.7904], ["Zr", 0.2274, 0.1306, 0.7508], ["Ti", 0.8872, 0.8454, 0.9354], ["Ti", 0.7286, 0.8621, 0.8841], ["O", 0.3785, 0.0155, 0.9037], ["O", 0.0046, 0.9912, 0.6621], ["O", 0.9227, 0.3334, 0.7845], ["N", 0.4926, 0.0001, 0.9618], ["Zr", 0.6657, 0.4964, 0.9304], ["O", 0.4142, 0.817, 0.7123], ["O", 0.6558, 0.132, 0.7103], ["O", 0.3975, 0.5327, 0.8974], ["Zr", 0.3167, 0.4634, 0.6895], ["Zr", 0.4431, 0.2739, 0.8055], ["Zr", 0.6616, 0.0238, 0.9353], ["N", 0.5238, 0.5211, 0.9586], ["N", 0.7073, 0.9327, 0.7308], ["O", 0.4046, 0.2022, 0.8501], ["O", 0.6969, 0.1905, 0.9088]]}, "definitions": "The barrier for holes is the channel's valence edge less the insulator's, and that for electrons is the insulator's conduction edge less the channel's. By our own rule, the glass's valence edge passes over one filled level for every 20 anions, which in oxides usually puts it 0.2 to 0.7 eV under the highest, and with nitrogen can put it further. Its conduction edge passes over up to as many empty levels that are spread over fewer than ten atoms.", "run_times": ["r²SCAN and HSE06 on the channel's crystal (8 atoms): 8 s on 16 vCPUs (Intel Xeon).", "melt, quench and vibrations of the glass with PET-MAD, 6 runs (99 atoms): 1,753 to 3,005 s each on 4 vCPUs (AMD EPYC).", "r²SCAN relaxation of the glass in the DFT code, 6 runs (99 atoms): 328 to 1,678 s each on 16 vCPUs (Intel Xeon).", "levels of the glass in the DFT code, once with HSE06 and twice with dielectric-dependent PBE0, 6 runs (99 atoms): 212 to 726 s each on 16 vCPUs (AMD EPYC, Intel Xeon).", "melt and quench of the insulator on the channel with PET-MAD, 10 runs (275 atoms): 1,166 to 2,054 s each on 16 vCPUs (AMD EPYC, Intel Xeon).", "r²SCAN relaxation of the stack in the DFT code, 10 runs (371 atoms): 227 to 469 s each on 16 vCPUs (AMD EPYC, Intel Xeon)."]}